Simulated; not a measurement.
{"formula": "Sb2O2(CO3)", "space_group": "Cm", "property": "one free layer's structure and bands, and the energy to peel it off the crystal", "method": {"name": "r²SCAN+rVV10", "program": "dft", "known_error": "In our tests its exfoliation energies lay within the wide scatter of measurements for three crystals and 35% under the one measurement for a fourth, the gaps of 11 monolayers were on average a fifth narrower than tunnelling spectra give on a substrate (which itself narrows them), and the ionisation energies of three dichalcogenides were within 0.15 eV of the usual values on a substrate, so that with the narrow gaps their affinities came out 0.4 to 0.6 eV too large, while wide-gap BN's ionisation energy was 1.5 eV too small."}, "notes": ["Energies are for each Å² that the layer has in the crystal.", "A layer's two faces differ, and the crystal's layers all point one way, so the free layer's energy includes that of the field across it, which the crystal lacks.", "Here k is in the reciprocal vectors of the layer's cell.", "The layer is polar, so its ionisation energies and affinities are for its lower face and then its upper one, by the heights in its structure.", "The layer's values leave out spin–orbit coupling, which can narrow a gap by several tenths of an eV, and move its edges, where they have Sb states.", "The layer was relaxed with about 14 Å of vacuum between its images, keeping its symmetry, and wasn't tested for distortions or unstable vibrations.", "The space group and the ground state are the bulk crystal's, as are the sizes of the errors in the later notes, though their warnings about the method hold for the layer too.", "The remaining notes are on the crystal's structure and ground state.", "The gap in r²SCAN+rVV10 is typically 20 to 30% too narrow, by our tests."], "caution": "Some of these results are doubtful; see the notes after them.", "structure": {"free_layer": {"layer_group_in_its_standard_setting": "cm11", "cell": {"a": 5.688, "b": 7.591, "gamma": 112.0}, "columns": ["element", "x", "y", "height_Å"], "atoms": [["Sb", 0.2228, 0.365, -0.625], ["Sb", 0.8578, 0.635, -0.625], ["C", 0.0576, 0.0, 0.227], ["O", 0.1973, 0.0, -0.737], ["O", 0.084, 0.5356, 0.26], ["O", 0.5484, 0.4644, 0.26], ["O", 0.0545, 0.158, 0.737], ["O", 0.8965, 0.842, 0.737]], "relaxed_in": "r²SCAN+rVV10"}, "bulk_crystal": {"cell": {"a": 5.548, "b": 12.503, "c": 4.148, "beta": 128.42}, "sites": [["Sb", "4b", 0, 0.1573, 0], ["C", "2a", 0.4412, 0, 0.759], ["O", "2a", 0.7044, 0, 0.0999], ["O", "4b", 0.3082, 0.0911, 0.5891], ["O", "4b", 0.3671, 0.2503, 0.2397]], "relaxed_in": "r²SCAN+rVV10", "starting_structure": "a calculated one from the Alexandria database"}}, "values": {"exfoliation_energy_meV_per_Å2": null, "exfoliation_energy_without_relaxing_the_layer_meV_per_Å2": 99.2, "layer_band_gap_eV": null, "layer_spacing_in_the_crystal_Å": 3.25, "shortest_contact_between_layers_Å": 2.75}, "ground_state": {"method": "r²SCAN+rVV10", "program": "dft", "energy_above_hull_meV_per_atom": 57, "magnetic_order": "none"}, "notes_on_the_results": {"notes": ["The state of the free layer is in doubt, since its cell was still changing at our limit on its steps. So the relaxed layer's figures are unreliable, and none is given as a value. Its structure is given as its runs left it.", "The layer changes its shape when it's freed, with atoms moving by up to 2.9 Å.", "The layer's gap comes out indirect, with its valence top at a point near k = (0.27, 0.37) and its conduction bottom at a point near k = (0.39, 0.31), but by under 0.1 eV, too little for the method to settle.", "The layer's gap in HSE06 isn't given, since that is set up only for a layer with a gap of its own whose two faces' vacuum levels differ by under 0.5 eV.", "In the DFT code's r²SCAN+rVV10, with no dipole correction, the layer's gap is 4.33 eV with spin–orbit coupling and 4.34 eV without. Without the dipole correction, the field of the layer's images can move both these results, so neither can be set against the 4.31 eV that it has with that correction.", "The gap with spin–orbit coupling isn't given as a value, since its run lacks a dipole correction.", "The shortest contact between the crystal's layers is Sb–O, which may be partly a chemical bond, unlike those in the van der Waals crystals of our tests.", "The longer bonds between the layers would make the crystal count as three-dimensional if all were about 0.1 Å shorter, so calling it layered says little about how firmly the layers hold."]}, "run_times": {"this_property": ["r²SCAN+rVV10 single point, 11 runs (8 atoms): from 8 s to 13 s (both of those: 144 k-points) on 4 vCPUs (AMD EPYC), summing to 1.8 min.", "r²SCAN+rVV10 relaxation in a fixed cell, 3 runs (8 atoms, 16 k-points, cell with vacuum): from 17 s (7 steps) to 47 s (20 steps) on 4 vCPUs (AMD EPYC), summing to 87 s.", "r²SCAN+rVV10 relaxation in a fixed cell, 8 runs (8 atoms, 16 k-points, cell with vacuum): from 9 s (8 steps) to 18 s (16 steps) on 16 vCPUs (AMD EPYC), summing to 93 s.", "r²SCAN+rVV10 single point with band energies, 4 runs (8 atoms): from 9 s (16 k-points, bands at 32 k-points, cell with vacuum) to 11 s (16 k-points, bands at 38 k-points, cell with vacuum) on 16 vCPUs (AMD EPYC), summing to 40 s.", "r²SCAN+rVV10 single point with band energies, 2 runs (8 atoms, bands at 15 k-points): 20 s (16 k-points, cell with vacuum) and 21 s (12 k-points) on 4 vCPUs (AMD EPYC).", "r²SCAN+rVV10+SOC single point with band energies (8 atoms, 12 k-points, bands at 15 k-points, cell with vacuum): 18 s on 16 vCPUs (AMD EPYC).", "Together these used 56 vCPU-minutes."]}}